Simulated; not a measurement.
{"formula": "K3YU2Se6", "space_group": "C2/m", "property": "refractive index and optical absorption", "method": {"name": "r²SCAN+rVV10 by independent particles, moved to HSE06's gap, without excitons, local fields, phonons or spin–orbit coupling", "program": "dft", "known_error": "We have no test on magnets, and in our tests on 54 other crystals with direct gaps over 1.2 eV, it missed the refractive index measured below the gap by 3% on average."}, "notes": ["Spin–orbit coupling, which is left out, splits a partly filled f shell, and may change the gap and this spectrum markedly.", "The onsets share the error of HSE06's gap. We have no test on such magnets, and in our tests on four magnetic dioxides of actinides HSE06 missed the measured gap by 0.3 eV on average.", "The remaining notes are on the crystal's structure and ground state.", "A partly filled 5f shell has several states in r²SCAN, and a calculation can end in one that is up to 0.1 eV per atom above the lowest, with another gap and another ranking of the magnetic orders.", "The ground state's moments on uranium are the spins alone, without the orbital moments that spin–orbit coupling brings. The real moments on uranium, and their order, may be quite different, or they may vanish.", "r²SCAN puts the filled 5f levels of uranium too high and the empty ones too low, so the real gap may be much wider than r²SCAN's.", "The ground state's band edges weren't searched for again with spin–orbit coupling, so its gap with that may be too wide. The ground state's two gaps alone don't show whether spin–orbit coupling has inverted the bands.", "With spin–orbit coupling a gap in r²SCAN+rVV10 is usually too narrow, unless the bands are inverted, so it needn't be nearer the real one than the gap without.", "r²SCAN+rVV10 can choose the wrong magnetic order, or give one to a crystal that really has none."], "caution": "Some of these results are doubtful; see the notes after them.", "structure": {"cell": {"a": 7.394, "b": 12.806, "c": 7.962, "beta": 108.04}, "sites": [["K", "2a", 0, 0, 0], ["K", "4g", 0, 0.3321, 0], ["Y", "2d", 0, 0.5, 0.5], ["U", "4h", 0, 0.1665, 0.5], ["Se", "4i", 0.2449, 0, 0.7122], ["Se", "8j", 0.2336, 0.337, 0.712]], "relaxed_in": "r²SCAN+rVV10", "starting_structure": "a calculated one from the Alexandria database"}, "values": {"refractive_index_at_long_wavelengths": 2.52, "electronic_permittivity": 6.37, "refractive_index_at_589_nm": 2.18, "refractive_index_at_589_nm_by_polarisation": {"at 19° from b": 2.1, "at 23° from a": 2.3, "at 6° from c": 2.23}, "birefringence_at_long_wavelengths": 0.517, "birefringence_at_589_nm": 0.201, "abbe_number": null, "onset_of_direct_absorption_at_1_per_μm_eV": 1.26, "onset_above_band_gap_eV": 0.0, "onset_of_direct_absorption_at_10_per_μm_eV": 1.45, "direct_absorption_at_589_nm_per_μm": 14, "efficiency_of_an_ideal_solar_cell_0.5_μm_thick_by_direct_absorption_percent": 32.6}, "ground_state": {"method": "r²SCAN+rVV10", "program": "dft", "energy_above_hull_meV_per_atom": 4, "magnetic_order": "antiferromagnetic"}, "notes_on_the_results": {"notes": ["Every transition is moved up by 0.84 eV, which makes the least direct gap 1.26 eV, as in HSE06. That is also its band gap.", "The transition across r²SCAN+rVV10's least direct gap is weak: its Kane energy 2|p|²/m is 0.21 eV, as a mean over polarisations. That is summed over the 2 transitions within about 0.03 eV of the lowest. The first transition at that point whose mean Kane energy is 1 eV or more lies 2.59 eV higher.", "Some polarisation reaches 1 per μm at 1.26 eV, and at 1.38 eV all of them do, a spread of 0.12 eV. The first polarisation lies at 9° from b and the last nearly perpendicular to the ab plane, 83° apart.", "Up to 8 eV, the mean ε₂, smoothed by 0.1 eV, has peaks of 4.6 at 1.6 eV, 5.4 at 4.6 eV and 5.4 at 5.1 eV.", "Light of 589 nm lies above the direct gap, so the index there is the real part of a complex one, which we haven't tested and which can change fast with the wavelength. The mean index doesn't rise from 656 nm to 486, where it is 2.20 and 2.08, so it has no Abbe number.", "Sunlight (AM1.5G) offers 37.1 mA/cm² above the band gap of 1.26 eV, of which a film 500 nm thick on a mirror, with no reflection at its front, absorbs 36.7. With only the radiative loss of a perfect absorber with that gap, a film's efficiency would be 32.6%. That is as uncertain as the absorption near the edge.", "The shift exceeds the gap that it corrects, so the strength of the absorption near the edge is uncertain. Where that absorption is strong, the index is uncertain too, even at long wavelengths. In a magnet one shift for all transitions is crude, and those within an ion's own shell, which colour many such crystals, are missing. With uranium, spin–orbit coupling could lower the edge by anything from almost nothing to about 1.2 eV, and no value from this spectrum is corrected for that. If p, d or f levels of uranium form a band edge, spin–orbit coupling mixes them, which can brighten a weak or forbidden transition, though not one that parity forbids, and can shrink the spread between polarisations. r²SCAN+rVV10 misplaces the f levels of uranium, so the transitions from or to them are unreliable."]}, "run_times": {"this_property": ["HSE06 single point with band energies (24 atoms, 12 k-points, bands at 7 k-points, spin-polarised): 92 min on 32 vCPUs (Intel Xeon).", "PBEsol+U single point, 2 runs (24 atoms, 4 k-points, spin-polarised): 31 s to 2.6 min each on 4 vCPUs (Intel Xeon).", "PBEsol+U search for the lowest filling of the orbitals (24 atoms, 4 k-points, spin-polarised, light settings): 10 min on 4 vCPUs (Intel Xeon).", "HSE06 single point with band energies, with its SCF unconverged, 2 runs (24 atoms, 12 k-points, bands at 7 k-points, spin-polarised): 12 to 20 min each on 32 vCPUs (Intel Xeon).", "r²SCAN+rVV10 single point with independent-particle optics, with its SCF unconverged, 2 runs (24 atoms, 75 k-points, spin-polarised): 14 min (1 k-point for the optics, 89 empty bands) and 19 min (184 empty bands) on 16 vCPUs (Intel Xeon).", "r²SCAN+rVV10 single point with independent-particle optics, 2 runs (24 atoms, 75 k-points, spin-polarised): 19 min (1 k-point for the optics, 89 empty bands) and 74 min (184 empty bands, k·p interpolation between the k-points) on 32 vCPUs (Intel Xeon).", "Together these used 125 vCPU-hours."]}}